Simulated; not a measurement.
{"formula": "Mg3Rh3In2", "space_group": "Pmmm", "property": "Bader charges", "method": {"name": "r²SCAN, with Bader's analysis of the density", "program": "our DFT code", "known_error": "In our tests on over 100 crystals, our DFT code's and VASP's mean charges of an element differed by 0.01 e in the median, and by about 0.3 e at most, in perchlorates, where our DFT code's match a calculation with all the electrons."}, "notes": ["Sites are numbered by element in the order of the structure's list, and are given only where an element's atoms differ by 0.05 e or more.", "A Bader charge is not an oxidation state: in a salt it's usually smaller, and in an alloy it also counts how the atoms share the space.", "Our own script averages the atoms' charges, and gives any maximum of the density on a bond between two like atoms of a non-metal or metalloid to those atoms.", "Electrons between the atoms, as in an electride, count as an atom's unless the density has a maximum there."], "structure": {"cell": {"a": 4.31, "b": 4.364, "c": 7.107}, "sites": [["Mg", "1a", 0, 0, 0], ["Mg", "2s", 0.5, 0, 0.2783], ["Rh", "1c", 0, 0, 0.5], ["Rh", "1f", 0.5, 0.5, 0], ["Rh", "1h", 0.5, 0.5, 0.5], ["In", "2r", 0, 0.5, 0.2654]], "relaxed_in": "r²SCAN", "starting_structure": "a calculated one from the Alexandria database"}, "values": {"mean_charges_e": {"Mg": 1.55, "Rh": -1.48, "In": -0.11}, "charges_of_unlike_sites_e": {"Mg1": 1.51, "Mg2": 1.57, "Rh1": -1.41, "Rh2": -1.93, "Rh3": -1.11}, "mean_basin_volumes_Å3": {"Mg": 5.9, "Rh": 24.7, "In": 20.8}}, "ground_state": {"method": "r²SCAN", "program": "our DFT code", "energy_above_hull_meV_per_atom": 52, "magnetic_order": "none"}, "run_times": {"this_property": ["Our DFT code, r²SCAN single point with Bader charges (8 atoms, 640 k-points): 42 s on 4 vCPUs (Intel Xeon)."]}}